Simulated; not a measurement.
{"formula": "YNiIr2Al4", "space_group": "R-3m", "property": "orbital make-up of the electronic states", "method": {"name": "r²SCAN, with Löwdin's projections of the states", "program": "our DFT code", "known_error": "In our tests on 61 crystals, our DFT code and VASP agreed within 0.05 eV on a centre and 1 point on a share nine times in ten, but another choice of orbitals often changes a share by 10 to 60% of itself, and typically moves a centre by 0.1 eV, or by 0.3 for an early metal's d and 0.7 for a metal's p."}, "notes": ["Our DFT code projects the states on free atoms' orbitals, made orthogonal by Löwdin's method, and our own script averages over energy, so counts and shares are approximate.", "A shell's centre is the mean energy of the middle 80% of its filled states, over all its element's atoms, and its marks are the means around their 10% and 90% points. Its count includes its share of the bonds, so a formally empty shell has one too.", "Energies are from the Fermi level, and states are counted down to −12 eV, or −17 for Y 4d and Al 3p. A shell may have gaps between its marks, so its centre is a mean and needn't be a level. Weight in a distant band can pull a mark far out, and the centre too.", "Densities of states are of both spins, and are converged to about 5%, except beside narrow peaks and in dips. Those at the Fermi level are averaged over about 0.1 eV, so beside a steep edge they take in its tail.", "The rest of the states lies in shells that aren't named, such as most elements' outer s, or in no orbital, as between the atoms. Most metals' empty p shells aren't projected on, so their neighbours' counts and shares take in part of that weight.", "The d shell of Y is wide enough to take in part of the neighbours' states, so its weight in the filled states and at the Fermi level can be too high.", "These states are calculated without spin–orbit coupling, which would split Ir 5d."], "structure": {"cell": {"a": 4.167, "c": 25.672}, "sites": [["Y", "3a", 0, 0, 0], ["Ni", "3b", 0, 0, 0.5], ["Ir", "6c", 0, 0, 0.2332], ["Al", "6c", 0, 0, 0.1338], ["Al", "6c", 0, 0, 0.4058]], "relaxed_in": "r²SCAN", "starting_structure": "a calculated one from the Alexandria database"}, "values": {"filled_shells": {"Y 4d": {"electrons_per_atom": 2.1, "centre_eV": -2.02, "lower_mark_eV": -5.5, "upper_mark_eV": -0.3}, "Ni 3d": {"electrons_per_atom": 8.9, "centre_eV": -2.58, "lower_mark_eV": -4.5, "upper_mark_eV": -1.5}, "Ir 5d": {"electrons_per_atom": 8.2, "centre_eV": -3.42, "lower_mark_eV": -5.7, "upper_mark_eV": -1.6}, "Al 3p": {"electrons_per_atom": 2.2, "centre_eV": -4.15, "lower_mark_eV": -8.2, "upper_mark_eV": -1.0}}, "states_at_the_fermi_level_per_eV_per_atom": 0.49, "mean_states_per_eV_per_atom_in_ranges_from_the_fermi_level": {"−1.5 to 0 eV": 0.38, "−0.3 to 0 eV": 0.39, "0 to 0.3 eV": 0.5, "0 to 1.5 eV": 0.43}, "shares_at_the_fermi_level_percent": {"Al 3p": 29, "Ir 5d": 27, "Y 4d": 19, "Ni 3d": 15, "the rest": 11}, "states_at_the_fermi_level_per_eV_per_atom_of_its_element": {"Y 4d": 0.72, "Ni 3d": 0.57, "Ir 5d": 0.52, "Al 3p": 0.28}}, "ground_state": {"method": "r²SCAN", "program": "our DFT code", "energy_above_hull_meV_per_atom": 98, "magnetic_order": "none"}, "notes_on_the_results": {"notes": ["Within 1.5 eV of the Fermi level the density of states, per eV and atom and averaged over about 0.1 eV, is highest (0.64) at +0.50 eV. It stays above half of that from −0.72 to +1.13 eV. Within 1.5 eV of the Fermi level it is lowest (0.19) at +1.45 eV."]}, "run_times": {"this_property": ["Our DFT code, r²SCAN single point with density of states (8 atoms, 10×10×10 k-mesh, 18×18×18 k-mesh for the density of states): 28 s on 16 vCPUs (Intel Xeon)."]}}